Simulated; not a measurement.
{"formula": "As8Se9", "space_group": "R-3m", "property": "band gap", "method": {"name": "HSE06, without phonons or spin–orbit coupling, but for the values that name the coupling", "program": "dft"}, "notes": ["HSE06's band edges were sought on its k-mesh, at points where the ground state's bands lie at or near their edges, and where its own levels pointed to a narrower gap. So a place that symmetry doesn't fix is usually taken from those bands, and is only rough.", "The change that spin–orbit coupling makes to the gap is from HSE06 made self-consistent with it.", "In our tests on 16 gaps under 4 eV, HSE06 with the coupling was 0.2 eV narrower than measured on average, and it can be 1 eV narrower in an ionic crystal.", "Coordinates of k are in the reciprocal axes of the conventional cell."], "caution": "Some of these results are doubtful; see the notes after them.", "structure": {"cell": {"a": 3.765, "c": 95.658}, "sites": [["As", "6c", 0, 0, 0.1163], ["As", "6c", 0, 0, 0.1735], ["As", "6c", 0, 0, 0.3517], ["As", "6c", 0, 0, 0.4131], ["Se", "3a", 0, 0, 0], ["Se", "6c", 0, 0, 0.0646], ["Se", "6c", 0, 0, 0.2352], ["Se", "6c", 0, 0, 0.2998], ["Se", "6c", 0, 0, 0.465]], "relaxed_in": "r²SCAN+rVV10", "starting_structure": "a guess, made by putting other elements into another crystal's structure, and relaxing or resizing it with learned potentials"}, "values": {"band_gap_eV": 0.09, "gap_type": "indirect, but nearly direct", "valence_top_at": "near k = (0.03, 0, 0.83)", "conduction_bottom_at": "zone-boundary point k = (0, 0, 1.5)", "least_direct_gap_eV": 0.12, "least_direct_gap_at": "zone-boundary point k = (0, 0, 1.5)", "band_gap_with_spin_orbit_eV": 0.0}, "ground_state": {"method": "r²SCAN+rVV10", "program": "dft", "energy_above_hull_meV_per_atom": 36, "band_gap_eV": 0.0, "magnetic_order": "none"}, "notes_on_the_results": {"notes": ["At their nearest, the two edges' k-points lie 0.08 Å⁻¹ apart.", "With the coupling, the bands touch or nearly do, so any gap is under 0.05 eV.", "The real crystal may still have a narrow gap.", "The remaining notes are on the crystal's structure and ground state.", "Another structure of this formula, one built by analogy with a form of As₈S₉, in space group P2/c, made of separate As₄Se₄ and As₄Se₅ groups, lies 14 meV per atom below the crystal.", "The ground state's bands, in r²SCAN+rVV10, touch or overlap only slightly, and that functional can close a real gap."], "on_the_method": {"known_error": "In our tests on 27 semiconductors to which it gave under 1 eV, HSE06 missed the measured gap by 0.2 eV on average."}}, "run_times": {"this_property": ["HSE06 single point with band energies, 6 runs (17 atoms): from 42 s (25 k-points, bands at 3 k-points) to 73 s (49 k-points, bands at 6 k-points) on 16 vCPUs (AMD EPYC), summing to 5.7 min.", "r²SCAN+SOC single point with band energies (17 atoms, 49 k-points, with a search for the band edges over many further k-points): 87 s on 16 vCPUs (AMD EPYC).", "HSE06+SOC single point with band energies (17 atoms, 25 k-points, bands at 3 k-points): 7.0 min on 16 vCPUs (AMD EPYC).", "r²SCAN single point, 2 runs (17 atoms): 12 s (49 k-points) and 20 s (100 k-points) on 4 vCPUs (AMD EPYC).", "r²SCAN single point with band energies, 2 runs (17 atoms, 64 k-points): 14 s (bands at 48 k-points) and 53 s (bands at 267 k-points) on 16 vCPUs (AMD EPYC).", "r²SCAN single point with band energies, 3 runs (17 atoms, 64 k-points): from 18 s (bands at 7 k-points) to 24 s (bands at 21 k-points) on 4 vCPUs (AMD EPYC), summing to 65 s.", "Together these used 4.2 vCPU-hours."]}}